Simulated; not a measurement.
{"material": "Fm-3m Au(111) on P6/mmm TiB₂(10-11)", "family": "joints between two conductors", "design": {"substrate": "TiB2", "film": "Au", "fit": 1}, "method": "One abrupt interface between two stoichiometric slabs in vacuum, at 0 K, with the film strained to the substrate. Indices are on the axes of each space group's standard setting. Each crystal was relaxed beforehand in r²SCAN+rVV10 in VASP. The learned potential PET-MAD ranked its faces and endings, and with D3 chose the arrangement, and but for magnetic metals and some other magnets set the film's thinning and inner displacements and each slab's far face, which DFT holds as they are. r²SCAN+rVV10 in our DFT code (PAW, 480 eV, dipole correction) relaxed up to 6 Å on each side of the interface, and the same atoms of each slab alone, for up to three pairs of endings. The values are those of the pair with the highest work of separation less the cost of its two cuts, which is the potential's less what the bare slabs gain in DFT.", "check_against_measurements": {"summary": "The works were compared with published values for 30 pairs. The 6 pairs of solid elements, whose values rest on estimated surface energies, were 0.27 J/m² off (root mean square), but the 24 of a metal on a carbide, nitride or boride, mostly measured as liquid drops and then raised by 28% (the median by which the solid metals' calculated surface energies exceed their liquids' measured surface tensions), were 1.3 J/m² too high on average, and their differences hardly beat predicting none (1.15 against 1.26 J/m²). The work functions of 41 faces, nearly all of elements, were 0.31 eV off, and 0.11 eV too low on average. Works between other compounds, and the distance, are unchecked. About a fifth of the library was added after this comparison: most of its magnets, ordered alloys and semimetals, every crystal of over 24 atoms, and those with Pr, Nd or a noble gas.", "properties": {"work of separation": {"bar": "missed, with an error in a change of 1.18 J/m², against a bar of 0.45 and 1.44 for predicting no change", "least_change_taken_as_resolved": "1.45 J/m²"}, "contact potential": {"bar": "missed, with an error in a change of 0.41 eV, against a bar of 0.30 and 0.82 for predicting no change", "least_change_taken_as_resolved": "0.45 eV"}}}, "warnings": ["Nothing tests how far the two crystals would react in time, or whether this interface could be grown. Other faces, endings or oxygen contents can give very different values."], "substrate": {"formula": "TiB2", "space_group": "P6/mmm", "lattice_lengths_A": [3.026, 3.026, 3.219], "face": "(10-11)", "cells_in_the_ending": 1, "outer_planes_before_relaxing": "B, Ti at 0.3 Å, B at 0.7 Å, B at 2.0 Å", "on_the_relaxed_bare_face": "each element's outermost atom lies at a depth of 0.0 Å for B and 0.3 Å for Ti", "bare_work_function_eV": 4.61}, "film": {"formula": "Au", "space_group": "Fm-3m", "lattice_lengths_A": [4.112, 4.112, 4.112], "face": "(111)", "cells_in_the_ending": 1, "outer_planes_before_relaxing": "Au, Au at 2.4 Å", "note": "The lattice lengths are the unstrained crystal's, and the bare levels the strained film's.", "bare_work_function_eV": 5.18}, "fit": "5 cells of Au(111) on 3 of TiB₂(10-11), with [10-1] along [1-210], in 37.7 Å² and 79 atoms; the film is strained by +4.1% and −1.1% in the plane and −2.0% along its normal", "values": {"work_of_separation_J_per_m2": 2.73, "shortest_distance_across_A": 2.14, "contact_potential_eV": 0.57}, "standard_errors": {}, "definitions": {"work_of_separation_J_per_m2": "The energy to part the interface into two relaxed slabs, with the film still strained.", "shortest_distance_across_A": "The shortest distance between an atom of the substrate and one of the film.", "contact_potential_eV": "The film's work function less the substrate's, on the bare faces that join."}, "search": ["the learned potential PET-MAD, with D3's dispersion, relaxed 32 placings, and has a work of separation of 2.96 J/m² for this one", "TiB₂ ends, before relaxing and in one cell of its face, in B, Ti at 0.3 Å, B at 0.7 Å, B at 2.0 Å"], "other_endings": [], "bonding": "shortest distance across 2.14 Å (Au–B, the film's atom first); contacts within 1.17 times their covalent radii and 0.7 Å of both atoms' shortest: Au–B 13.3 per nm² at 2.14–2.50 Å, Au–Ti 15.9 per nm² at 2.76–3.12 Å", "structure": {"cell_A": [[3.026, 0.0, 0.0], [-1.513, 12.453, 0.0], [0.0, 0.0, 35.84]], "symbols": "B Ti B B Ti B B Ti B B Ti B B Ti B B Ti B B Ti B B Ti B B Ti B B Ti B B Ti B B Ti B B Ti B B Ti B B Ti B B Ti B B Ti B B Ti B Au Au Au Au Au Au Au Au Au Au Au Au Au Au Au Au Au Au Au Au Au Au Au Au Au", "substrate_atoms": 54, "positions_from_the_learned_potential_A": [[0.0, 1.77, 6.87], [1.51, 0.08, 7.17], [1.51, 2.39, 7.33], [1.51, 3.48, 8.81], [0.0, 1.69, 9.18], [-0.0, 4.04, 9.48], [1.51, 0.98, 10.85], [1.51, 3.34, 11.18], [0.0, 1.54, 11.52], [-0.0, 2.64, 12.87], [1.52, 0.84, 13.2], [1.51, 3.2, 13.55], [0.01, 0.14, 14.88], [0.01, 2.5, 15.22], [1.53, 0.7, 15.54], [1.53, 1.78, 16.92], [-1.47, 12.43, 17.22], [0.02, 2.33, 17.51], [1.52, 5.92, 6.87], [0.0, 4.23, 7.17], [0.0, 6.54, 7.33], [0.0, 7.63, 8.81], [1.51, 5.84, 9.18], [1.51, 8.19, 9.48], [0.0, 5.13, 10.85], [-0.0, 7.49, 11.18], [1.51, 5.69, 11.52], [1.51, 6.79, 12.87], [-0.0, 4.99, 13.22], [-0.0, 7.34, 13.54], [1.51, 4.29, 14.93], [1.51, 6.65, 15.26], [-0.0, 4.85, 15.61], [-0.01, 5.97, 16.98], [1.52, 4.12, 17.28], [1.49, 6.58, 17.6], [0.0, 10.07, 6.87], [1.51, 8.38, 7.17], [1.51, 10.7, 7.33], [1.51, 11.78, 8.81], [0.0, 9.99, 9.18], [-0.0, 12.34, 9.48], [1.51, 9.28, 10.85], [1.51, 11.64, 11.18], [0.0, 9.84, 11.52], [-0.0, 10.94, 12.87], [1.51, 9.14, 13.2], [1.51, 11.5, 13.52], [-0.01, 8.44, 14.89], [-0.0, 10.8, 15.2], [1.5, 9.01, 15.54], [1.51, 10.12, 16.89], [-0.02, 8.35, 17.23], [0.0, 10.67, 17.48], [0.86, 9.55, 28.97], [0.85, 7.87, 26.6], [-0.66, 8.68, 24.29], [0.94, 9.48, 21.92], [1.35, 7.94, 19.53], [-0.66, 12.04, 28.97], [-0.66, 10.37, 26.6], [0.85, 11.17, 24.29], [-0.76, 12.0, 21.97], [-0.46, 10.4, 19.6], [2.37, 2.08, 28.97], [2.37, 0.4, 26.6], [0.85, 1.21, 24.29], [2.26, 2.05, 21.99], [1.9, 0.5, 19.6], [0.86, 4.57, 28.97], [0.85, 2.89, 26.6], [2.37, 3.7, 24.29], [0.9, 4.54, 21.86], [0.23, 2.92, 19.58], [-0.66, 7.06, 28.97], [2.37, 5.38, 26.6], [0.85, 6.19, 24.29], [-0.52, 7.0, 21.94], [-0.16, 5.55, 19.41]], "relaxed_positions_A": [[0.0, 1.77, 6.87], [1.51, 0.08, 7.17], [1.51, 2.39, 7.33], [1.51, 3.48, 8.81], [0.0, 1.69, 9.18], [-0.0, 4.04, 9.48], [1.51, 0.98, 10.85], [1.51, 3.34, 11.18], [0.0, 1.54, 11.52], [0.0, 2.64, 12.87], [1.51, 0.84, 13.2], [1.51, 3.2, 13.55], [0.0, 0.14, 14.89], [-0.0, 2.49, 15.24], [1.52, 0.7, 15.57], [1.52, 1.78, 16.95], [-1.5, 12.42, 17.21], [0.01, 2.34, 17.54], [1.52, 5.92, 6.87], [0.0, 4.23, 7.17], [0.0, 6.54, 7.33], [0.0, 7.63, 8.81], [1.51, 5.84, 9.18], [1.51, 8.19, 9.48], [0.0, 5.13, 10.85], [0.0, 7.49, 11.18], [1.51, 5.69, 11.52], [1.51, 6.79, 12.87], [-0.0, 4.99, 13.23], [-0.0, 7.34, 13.54], [1.51, 4.3, 14.94], [1.51, 6.65, 15.27], [-0.01, 4.86, 15.63], [-0.01, 5.97, 17.03], [1.5, 4.11, 17.28], [1.5, 6.58, 17.64], [0.0, 10.07, 6.87], [1.51, 8.38, 7.17], [1.51, 10.7, 7.33], [1.51, 11.78, 8.81], [0.0, 9.99, 9.18], [-0.0, 12.34, 9.48], [1.51, 9.28, 10.85], [1.51, 11.64, 11.18], [0.0, 9.84, 11.52], [0.0, 10.94, 12.87], [1.51, 9.14, 13.2], [1.51, 11.5, 13.53], [-0.01, 8.45, 14.9], [-0.01, 10.8, 15.21], [1.51, 9.01, 15.57], [1.51, 10.13, 16.91], [-0.02, 8.34, 17.22], [-0.0, 10.67, 17.52], [0.96, 9.44, 28.98], [0.95, 7.77, 26.61], [-0.56, 8.57, 24.3], [1.03, 9.35, 21.96], [1.38, 7.91, 19.56], [-0.56, 11.93, 28.98], [-0.56, 10.26, 26.61], [0.95, 11.07, 24.3], [-0.67, 11.88, 22.0], [-0.23, 10.31, 19.65], [2.47, 1.97, 28.98], [2.47, 0.29, 26.61], [0.95, 1.1, 24.3], [2.39, 1.91, 22.02], [1.67, 0.5, 19.56], [0.96, 4.46, 28.98], [0.95, 2.78, 26.61], [2.47, 3.59, 24.3], [1.04, 4.42, 21.85], [0.11, 2.88, 19.61], [-0.56, 6.95, 28.98], [2.47, 5.28, 26.61], [0.95, 6.08, 24.3], [-0.45, 6.88, 21.97], [-0.23, 5.5, 19.47]], "largest_force_eV_per_A": 0.049}, "run_times": ["structure search with the learned potential PET-MAD and D3 (79 atoms): 146 s on 16 vCPUs (AMD EPYC).", "r²SCAN+rVV10 relaxation of a slab in our DFT code, 3 runs (25 to 79 atoms): 52 to 119 s each on 16 vCPUs (AMD EPYC).", "r²SCAN+rVV10 single point of a slab in our DFT code, 3 runs (25 to 79 atoms): 32 to 314 s each on 16 vCPUs (AMD EPYC)."]}